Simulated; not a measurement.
{"material": "amorphous SiO₂/largely crystalline HfO₂ with an oxide layer of 50% Ba and 50% V", "family": "dipole layers between amorphous silica and largely crystalline hafnia", "design": {"dopant": "Ba", "codopant": "V", "share": 50}, "added_cations_1e14_per_cm2": {"Ba": 3.63, "V": 3.63}, "method": "Learned potentials made this structure. NEP89 quenched the two films, and PET-MAD relaxed them, and then, with every mass set to 25 u, melted the middle of the stack at 5000 K, held it at 3200 K for 4.5 ps, cooled it to 1400 K in 9 ps and then to 100 K, and relaxed it. r²SCAN at 500 eV (PAW, Γ point, dipole correction) then relaxed it for up to 12 steps, towards 0.12 eV/Å. Atoms tagged 0 stayed where the potentials put them, and those tagged 2 moved as one body. The undoped stacks' and crystalline oxides' values were calculated beforehand in the DFT code, with the same PAW files. A threshold shift is the vacuum step of a blank, which is the same stack with a layer of HfO₂, less this stack's.", "check_against_measurements": "This method missed its check: for six elements, differences between mean shifts were 0.32 V off, where 0.25 was allowed and predicting no change gives 0.44. That supports a large change's direction, and not its size. The other quantities are unchecked. No measured shift was compared for Ba. No measured shift was compared for V.", "limits": "There is no silicon channel, gate metal or fixed charge, and the layer was put at the interface by hand. The potentials have no explicit long-range electrostatics. PET-MAD's energies favour large dipoles more than r²SCAN's do, so it probably exaggerates differences between layers. The slab's free faces can set its gap. The melt's height is fixed by an assumed volume for each oxide, which the added thickness mostly repeats.", "note": "This is one small glass. Its step scatters from glass to glass by 0.6 to 1.2 V, depending on the layer, so only the mean of many is a prediction. A state's shares are as the DFT code divides it among the atoms, and another division would give other shares.", "zero_of_the_shifts": "The blank only adds HfO₂ to HfO₂, which should shift nothing, yet its vacuum step lies 0.26 ± 0.05 V from that of the stack with no layer, for an unknown cause. So the zero of these shifts is unsure by about that much, and those from the blank were mostly more negative than the measured ones.", "threshold_shift_of_all_cells_V": {"mean": -0.621, "standard_error": 0.083, "cells": 127, "mean_from_the_stack_with_no_layer": -0.362}, "r2SCAN": {"vacuum_step_hafnia_less_silica_eV": -0.303, "slab_gap_eV": 1.331, "highest_filled_state_shares": {"Si": 0.0, "O": 0.95, "Hf": 0.04, "V": 0.0, "Ba": 0.0}, "lowest_empty_state_shares": {"Si": 0.02, "O": 0.25, "Hf": 0.0, "V": 0.72, "Ba": 0.0}, "threshold_shift_V": -0.964, "largest_force_left_eV_per_angstrom": 0.034, "dopants": {"Ba": {"effective_coordination_number": 5.66, "oxygen_bond_angstrom": 2.736, "share_of_its_oxygens_on_Si": 0.42, "share_of_its_oxygens_on_Hf": 0.53}, "V": {"effective_coordination_number": 3.64, "oxygen_bond_angstrom": 1.712, "share_of_its_oxygens_on_Si": 0.31, "share_of_its_oxygens_on_Hf": 0.38}}, "Si_O_Si_bridges": 43, "oxygens_on_one_Si": 10, "O_O_bonds": 0}, "structure_from_the_learned_potentials": {"cell_angstrom": [10.5, 10.5, 30.0], "elements": "Si O Si O O O O O O Si O O Si O O O Si O O O Si O O O Si O O O O O Si O Si Si Si Si Si Si O O O O O Si Si O O O Si O O Si O Si Si O O Si O Si O O O O Si O O O O O Si O O O O Hf O O O O Hf O O Hf O Hf Hf O O O O O Hf O Hf O Hf O Hf Hf Hf O Hf O Hf O Hf O Hf O O Hf O O Hf O Hf O O O O O O Hf Hf Hf Hf O O O O Hf O O O O O O O O O Hf O O O O O O O O V Ba Ba O O O V O V Ba O Ba O O O V", "tags": "1101011001111011100000001111101011110001110010010010100110011011100100011222211212221212111121121112121222112221121122111211122112222222111122121111111111111111111111", "positions_angstrom": [[8.294, 4.454, 13.936], [8.018, 2.875, 14.195], [9.562, 9.841, 6.674], [0.073, 6.466, 11.505], [8.583, 8.67, 6.066], [1.379, 4.122, 12.207], [9.455, 0.549, 14.908], [3.155, 3.699, 8.229], [9.185, 4.072, 5.969], [2.742, 6.509, 13.748], [2.38, 10.203, 13.362], [0.373, 9.123, 11.878], [7.856, 8.201, 9.886], [2.905, 9.26, 7.962], [4.048, 8.126, 10.109], [5.733, 3.195, 10.14], [2.718, 8.92, 9.555], [1.441, 1.63, 7.664], [7.373, 2.01, 6.148], [2.531, 6.176, 7.679], [7.741, 3.559, 6.6], [5.068, 5.57, 7.958], [2.299, 7.861, 5.738], [6.284, 1.317, 8.42], [1.538, 10.285, 12.026], [1.282, 2.934, 9.939], [9.467, 8.201, 9.823], [2.42, 10.121, 10.624], [7.71, 0.566, 12.918], [8.574, 0.166, 7.691], [7.245, 0.517, 11.38], [7.752, 3.458, 8.256], [3.926, 6.791, 11.042], [6.976, 2.501, 9.31], [1.56, 2.698, 11.478], [8.125, 1.253, 14.402], [7.122, 0.737, 7.164], [2.515, 6.272, 6.061], [0.587, 4.054, 7.684], [3.828, 1.436, 9.522], [7.848, 1.761, 10.481], [3.521, 5.531, 10.101], [2.121, 0.061, 5.76], [1.067, 1.28, 6.096], [6.781, 6.68, 12.368], [4.037, 5.784, 5.584], [10.129, 0.573, 5.761], [1.49, 7.882, 9.772], [3.575, 5.255, 8.513], [0.416, 9.106, 7.186], [5.22, 6.508, 11.919], [7.108, 8.424, 6.765], [7.157, 5.233, 13.057], [5.492, 5.781, 6.398], [1.964, 9.177, 6.635], [7.411, 9.619, 10.589], [5.588, 0.762, 11.47], [1.657, 3.068, 8.401], [7.347, 8.009, 8.324], [0.385, 5.349, 12.624], [7.458, 6.982, 10.882], [6.373, 9.893, 6.605], [2.794, 7.02, 12.189], [1.124, 6.073, 13.902], [0.226, 7.912, 10.779], [0.985, 2.749, 5.386], [1.237, 5.369, 5.513], [0.881, 1.325, 11.946], [6.233, 7.219, 6.132], [6.572, 4.59, 6.072], [0.334, 4.105, 6.084], [6.974, 7.875, 13.398], [0.505, 8.518, 16.86], [2.275, 8.248, 22.793], [0.512, 3.315, 24.608], [4.024, 7.134, 23.08], [5.769, 5.728, 22.594], [2.173, 4.14, 18.947], [4.53, 3.02, 18.222], [7.528, 0.508, 24.545], [5.793, 0.193, 20.437], [4.02, 3.319, 24.606], [0.518, 0.506, 24.551], [4.017, 1.884, 23.082], [9.155, 8.883, 19.038], [0.524, 7.132, 23.086], [9.5, 5.747, 20.444], [7.516, 3.317, 24.604], [7.461, 1.521, 20.914], [2.409, 6.872, 18.862], [2.389, 9.444, 18.806], [0.584, 6.97, 20.965], [9.266, 4.467, 24.181], [4.661, 10.298, 16.426], [5.67, 5.582, 20.504], [2.262, 0.471, 22.596], [9.205, 0.032, 20.434], [9.011, 4.082, 19.397], [7.54, 2.653, 19.041], [2.266, 4.466, 24.181], [2.184, 0.259, 20.438], [5.768, 2.999, 22.786], [0.599, 8.195, 18.755], [4.016, 5.758, 24.548], [0.514, 1.881, 23.079], [4.03, 8.567, 24.608], [7.258, 8.068, 18.851], [10.304, 6.228, 18.623], [5.769, 4.468, 24.175], [7.523, 8.567, 24.606], [5.774, 8.251, 22.785], [3.922, 8.217, 19.408], [0.528, 9.621, 20.474], [9.267, 5.727, 22.6], [2.187, 5.591, 20.464], [7.551, 3.512, 17.279], [9.277, 9.72, 24.177], [9.277, 8.249, 22.793], [3.916, 4.387, 20.591], [0.535, 4.383, 20.795], [5.515, 9.33, 18.851], [0.528, 8.564, 24.614], [0.091, 3.696, 17.344], [8.902, 4.889, 17.273], [0.373, 2.971, 19.269], [7.519, 1.883, 23.075], [5.776, 9.716, 24.176], [7.578, 6.658, 20.724], [3.919, 6.903, 21.009], [5.771, 0.474, 22.594], [7.515, 5.76, 24.553], [7.524, 7.134, 23.08], [4.02, 0.508, 24.55], [2.265, 2.995, 22.796], [9.272, 0.474, 22.59], [2.26, 5.723, 22.598], [0.535, 1.631, 20.974], [4.07, 1.713, 20.747], [5.478, 6.826, 18.957], [7.936, 6.625, 17.679], [0.518, 5.756, 24.558], [2.275, 9.717, 24.182], [7.371, 9.48, 20.609], [9.266, 3.002, 22.788], [2.364, 2.769, 14.85], [3.205, 2.579, 11.885], [8.728, 5.274, 15.27], [6.355, 1.06, 18.475], [6.48, 3.935, 20.059], [9.578, 4.527, 12.955], [6.192, 0.086, 16.937], [8.864, 8.186, 15.312], [4.808, 9.397, 13.894], [3.981, 9.66, 20.851], [3.224, 7.504, 14.852], [7.131, 9.146, 16.971], [3.542, 2.963, 19.452], [3.55, 5.074, 13.92], [3.456, 3.302, 13.743], [2.019, 5.362, 16.67], [4.86, 2.601, 14.031], [1.389, 0.314, 15.899], [9.338, 1.46, 18.986], [6.9, 0.831, 15.476], [2.148, 1.722, 18.978], [4.567, 2.014, 10.767]]}, "structure_after_r2SCAN": {"cell_angstrom": [10.5, 10.5, 30.0], "elements": "Si O Si O O O O O O Si O O Si O O O Si O O O Si O O O Si O O O O O Si O Si Si Si Si Si Si O O O O O Si Si O O O Si O O Si O Si Si O O Si O Si O O O O Si O O O O O Si O O O O Hf O O O O Hf O O Hf O Hf Hf O O O O O Hf O Hf O Hf O Hf Hf Hf O Hf O Hf O Hf O Hf O O Hf O O Hf O Hf O O O O O O Hf Hf Hf Hf O O O O Hf O O O O O O O O O Hf O O O O O O O O V Ba Ba O O O V O V Ba O Ba O O O V", "tags": "1101011001111011100000001111101011110001110010010010100110011011100100011222211212221212111121121112121222112221121122111211122112222222111122121111111111111111111111", "positions_angstrom": [[8.22, 4.456, 13.717], [7.935, 2.903, 14.032], [9.562, 9.841, 6.674], [0.101, 6.377, 11.323], [8.583, 8.67, 6.066], [1.355, 4.039, 12.194], [9.302, 0.629, 14.904], [3.155, 3.699, 8.229], [9.185, 4.072, 5.969], [2.643, 6.532, 13.641], [2.311, 10.177, 13.329], [0.354, 9.047, 11.824], [7.87, 8.198, 9.859], [2.905, 9.26, 7.962], [4.05, 8.138, 10.044], [5.697, 3.171, 10.12], [2.71, 8.929, 9.537], [1.441, 1.63, 7.664], [7.373, 2.01, 6.148], [2.531, 6.176, 7.679], [7.741, 3.559, 6.6], [5.068, 5.57, 7.958], [2.299, 7.861, 5.738], [6.284, 1.317, 8.42], [1.483, 10.238, 11.994], [1.23, 2.91, 9.916], [9.474, 8.192, 9.756], [2.392, 10.117, 10.602], [7.642, 0.529, 12.884], [8.574, 0.166, 7.691], [7.219, 0.501, 11.344], [7.752, 3.458, 8.256], [3.881, 6.823, 10.988], [6.966, 2.505, 9.313], [1.503, 2.621, 11.446], [7.986, 1.306, 14.35], [7.122, 0.737, 7.164], [2.515, 6.272, 6.061], [0.587, 4.054, 7.684], [3.822, 1.396, 9.437], [7.839, 1.752, 10.468], [3.465, 5.536, 10.09], [2.121, 0.061, 5.76], [1.067, 1.28, 6.096], [6.738, 6.656, 12.242], [4.037, 5.784, 5.584], [10.129, 0.573, 5.761], [1.497, 7.875, 9.699], [3.575, 5.255, 8.513], [0.416, 9.106, 7.186], [5.177, 6.525, 11.824], [7.108, 8.424, 6.765], [7.067, 5.175, 12.832], [5.492, 5.781, 6.398], [1.964, 9.177, 6.635], [7.429, 9.609, 10.557], [5.556, 0.712, 11.376], [1.657, 3.068, 8.401], [7.347, 8.009, 8.324], [0.333, 5.285, 12.485], [7.454, 6.949, 10.787], [6.373, 9.893, 6.605], [2.761, 7.141, 12.121], [1.036, 6.06, 13.742], [0.231, 7.865, 10.696], [0.985, 2.749, 5.386], [1.237, 5.369, 5.513], [0.792, 1.26, 11.888], [6.233, 7.219, 6.132], [6.572, 4.59, 6.072], [0.334, 4.105, 6.084], [6.924, 7.851, 13.259], [0.252, 8.606, 16.548], [1.873, 8.386, 22.42], [0.11, 3.453, 24.235], [3.622, 7.272, 22.706], [5.368, 5.866, 22.221], [1.757, 4.241, 18.675], [4.055, 3.211, 17.793], [7.126, 0.646, 24.172], [5.411, 0.326, 20.086], [3.618, 3.457, 24.233], [0.117, 0.644, 24.177], [3.616, 2.021, 22.708], [8.77, 9.007, 18.645], [0.122, 7.27, 22.713], [9.101, 5.873, 20.095], [7.114, 3.455, 24.231], [7.065, 1.652, 20.54], [2.035, 6.988, 18.519], [2.016, 9.59, 18.432], [0.183, 7.111, 20.59], [8.865, 4.605, 23.808], [4.281, 10.509, 16.056], [5.28, 5.716, 20.139], [1.861, 0.609, 22.223], [8.806, 0.153, 20.064], [8.62, 4.2, 19.066], [7.156, 2.793, 18.65], [1.864, 4.604, 23.808], [1.798, 0.39, 20.074], [5.366, 3.137, 22.413], [0.233, 8.298, 18.435], [3.615, 5.896, 24.174], [0.112, 2.019, 22.706], [3.628, 8.704, 24.235], [6.87, 8.178, 18.467], [9.934, 6.331, 18.275], [5.367, 4.606, 23.802], [7.122, 8.705, 24.232], [5.373, 8.389, 22.411], [3.542, 8.351, 19.03], [0.142, 9.753, 20.097], [8.865, 5.865, 22.227], [1.791, 5.721, 20.129], [7.226, 3.648, 16.894], [8.875, 9.857, 23.804], [8.876, 8.387, 22.419], [3.532, 4.519, 20.226], [0.121, 4.524, 20.474], [5.122, 9.5, 18.431], [0.127, 8.702, 24.24], [-0.243, 3.794, 17.032], [8.591, 5.022, 16.956], [-0.032, 3.093, 18.952], [7.118, 2.021, 22.702], [5.375, 9.854, 23.803], [7.178, 6.784, 20.348], [3.529, 7.042, 20.635], [5.37, 0.612, 22.221], [7.113, 5.898, 24.18], [7.122, 7.272, 22.707], [3.619, 0.646, 24.176], [1.863, 3.133, 22.423], [8.871, 0.612, 22.216], [1.858, 5.861, 22.225], [0.151, 1.748, 20.604], [3.687, 1.848, 20.362], [5.089, 6.971, 18.592], [7.574, 6.736, 17.326], [0.116, 5.894, 24.185], [1.874, 9.855, 23.808], [6.972, 9.597, 20.224], [8.864, 3.139, 22.414], [2.438, 2.794, 14.752], [3.146, 2.492, 11.796], [8.652, 5.384, 14.965], [5.913, 1.232, 18.139], [6.062, 4.077, 19.626], [9.499, 4.479, 12.72], [5.792, 0.176, 16.678], [8.702, 8.386, 15.11], [4.704, 9.265, 13.765], [3.599, 9.786, 20.474], [3.083, 7.473, 14.805], [6.68, 9.19, 16.573], [3.153, 3.093, 19.095], [3.496, 5.126, 13.706], [3.456, 3.352, 13.592], [1.806, 5.313, 16.414], [4.907, 2.718, 13.778], [1.338, 0.404, 15.862], [8.939, 1.575, 18.629], [6.679, 0.956, 15.332], [1.77, 1.836, 18.595], [4.532, 1.964, 10.705]]}, "run_times": ["melt and quench of 2 cells with the learned potential PET-MAD, 64 runs (166 atoms): 2,913 to 5,235 s each on 4 vCPUs (AMD EPYC, Intel Xeon).", "r²SCAN relaxation, 128 runs (166 atoms): 122 to 1,188 s each on 16 vCPUs (AMD EPYC, Intel Xeon).", "HSE06 single point, 4 runs (166 atoms): 581 to 1,053 s each on 16 vCPUs (AMD EPYC)."]}